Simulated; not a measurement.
{"formula": "C14H10IN", "space_group": "Cc", "property": "band gap", "method": {"name": "HSE06, without phonons or spin–orbit coupling, but for the values that name the coupling", "program": "dft", "known_error": "In our tests on crystals of molecules or rare-gas atoms, HSE06's gap was 2 to 4.6 eV narrower than our G₀W₀'s and 3.8 narrower than one measured band gap, though 0.3 above one edge of absorption."}, "notes": ["HSE06's band edges were sought on its k-mesh, at points where the ground state's bands lie at or near their edges, and where its own levels pointed to a narrower gap. So a place that symmetry doesn't fix is usually taken from those bands, and is only rough.", "The change that spin–orbit coupling makes to the gap is from HSE06 made self-consistent with it.", "Coordinates of k are in the reciprocal axes of the conventional cell."], "structure": {"cell": {"a": 6.982, "b": 20.277, "c": 8.184, "beta": 100.35}, "sites": [["C", "4a", 0, 0.0315, 0], ["C", "4a", 0.024, 0.1441, 0.6544], ["C", "4a", 0.0181, 0.1678, 0.4938], ["C", "4a", 0.0859, 0.0634, 0.1466], ["C", "4a", 0.1903, 0.419, 0.5254], ["C", "4a", 0.2697, 0.1009, 0.3815], ["C", "4a", 0.2766, 0.0624, 0.2449], ["C", "4a", 0.2713, 0.386, 0.67], ["C", "4a", 0.3031, 0.4598, 0.4415], ["C", "4a", 0.3716, 0.2314, 0.0637], ["C", "4a", 0.3784, 0.2545, 0.2245], ["C", "4a", 0.4422, 0.2701, 0.9475], ["C", "4a", 0.4549, 0.3165, 0.27], ["C", "4a", 0.4692, 0.3955, 0.7292], ["H", "4a", 0.0363, 0.413, 0.4763], ["H", "4a", 0.078, 0.0948, 0.6868], ["H", "4a", 0.0874, 0.0006, 0.9343], ["H", "4a", 0.1837, 0.3547, 0.7347], ["H", "4a", 0.2357, 0.4848, 0.3286], ["H", "4a", 0.3115, 0.1831, 0.0286], ["H", "4a", 0.3227, 0.2245, 0.3148], ["H", "4a", 0.4029, 0.0363, 0.22], ["H", "4a", 0.4379, 0.2527, 0.8216], ["H", "4a", 0.4573, 0.3348, 0.3947], ["N", "4a", 0.0851, 0.1275, 0.3736], ["I", "4a", 0.4984, 0.1209, 0.5728]], "relaxed_in": "r²SCAN+rVV10", "starting_structure": "a measured one from the Crystallography Open Database"}, "values": {"band_gap_eV": 4.13, "gap_type": "indirect", "valence_top_at": "near k = (0.04, 0.11, −0.46)", "conduction_bottom_at": "zone-boundary point k = (0.5, 0.5, −0.5)", "least_direct_gap_eV": 4.22, "least_direct_gap_at": "near k = (0.17, 1, 0.32)", "band_gap_with_spin_orbit_eV": 4.12, "least_direct_gap_with_spin_orbit_eV": 4.2}, "ground_state": {"method": "r²SCAN+rVV10", "program": "dft", "energy_above_hull_meV_per_atom": 243, "band_gap_eV": 3.4, "band_gap_with_spin_orbit_eV": 3.39, "magnetic_order": "none"}, "run_times": {"this_property": ["HSE06 single point with band energies, 2 runs (52 atoms, 10 k-points): 29 s (bands at 4 k-points) and 31 s (bands at 7 k-points) on 16 vCPUs (AMD EPYC).", "HSE06+SOC single point with band energies (52 atoms, 10 k-points, bands at 4 k-points): 2.4 min on 32 vCPUs (AMD EPYC).", "Together these used 91 vCPU-minutes."]}}